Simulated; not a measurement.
{"formula": "Nb2CTeSe", "space_group": "P3m1", "property": "plasma frequency and Fermi velocity", "method": {"name": "r²SCAN+rVV10", "program": "The DFT code and BoltzTraP2 26.3.1", "known_error": "In our tests on 28 metals, its plasma frequencies missed the measured ones by 13% in the median and were mostly too high, most of all in the magnets Fe and FeSn, at 1.7 and 2.6 times the measured."}, "notes": ["BoltzTraP2 interpolated the bands from 1791 irreducible k-points. The sums over the Fermi surface are at 300 K, without spin–orbit coupling. The plasma frequency is Drude's, unscreened. All electrons are taken to have one mean free path λ, which isn't calculated. Correlations that make electrons heavier are left out."], "values": {"plasma_frequency_eV": 1.86, "rms_fermi_velocity_1e5_m_per_s": 3.56, "resistivity_times_mean_free_path_1e-16_ohm_m2": 56.3, "lowest_plasma_frequency_eV": 0.71, "highest_plasma_frequency_eV": 2.22, "resistivity_times_mean_free_path_along_best_axis_1e-16_ohm_m2": 40.3, "resistivity_times_mean_free_path_along_worst_axis_1e-16_ohm_m2": 271}, "structure": {"cell": {"a": 3.366, "c": 9.425}, "sites": [["Nb", "1a", 0, 0, 0], ["Nb", "1b", "1/3", "2/3", 0.2412], ["C", "1c", "2/3", "1/3", 0.1241], ["Te", "1a", 0, 0, 0.4612], ["Se", "1b", "1/3", "2/3", 0.8139]], "relaxed_in": "r²SCAN+rVV10", "starting_structure": "a calculated one from the Open Quantum Materials Database"}, "ground_state": {"method": "r²SCAN+rVV10", "program": "dft", "energy_above_hull_meV_per_atom": 0, "magnetic_order": "none"}, "notes_on_the_results": {"notes": ["The plasma frequency is 2.22 eV in the ab plane and 0.71 along c, with a root mean square of 1.86. On their own k-mesh, these sums have 0.19 states per eV and atom at the Fermi level.", "The resistivity times λ is 40.3 × 10⁻¹⁶ Ω m² in the ab plane and 271 along c, with a harmonic mean of 56.3."]}, "run_times": {"this_property": ["r²SCAN+rVV10 single point with band energies, 2 runs (5 atoms, 576 k-points): 16 s (bands at 99 k-points) and 18 s (bands at 243 k-points) on 4 vCPUs (AMD EPYC).", "r²SCAN+rVV10 single point with band energies, 5 runs (5 atoms, 576 k-points): from 10 s (bands at 619 k-points) to 22 s (bands at 1,791 k-points) on 16 vCPUs (AMD EPYC), summing to 67 s.", "BoltzTraP2, band interpolation and Boltzmann transport, 4 runs (5 atoms, 2 bands): from 3 s (99 irreducible k-points) to 19 s (1,791 irreducible k-points) on 4 vCPUs (AMD EPYC), summing to 31 s.", "Together these used 22 vCPU-minutes."]}}